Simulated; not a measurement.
{"series": "added HX (3.4 per nm², or 1/2 for each (1×1) cell of the unreconstructed face), on bare Si(100), with buckled dimers (p(2×2))", "what_changes": "the halogen X", "about": "These values are gathered from the members' own records, and the series may have further members that aren't given here. A pair of members is compared in the methods that have both. The methods disagree on it if two put it in opposite orders, each by more than any stated margin, and it's otherwise too close to tell if one is within that margin. Signs are counted likewise. A percentage is null where the mean size is within the margin. Agreement between methods doesn't show that they're right.", "quantities": [{"quantity": "the mean energy of HX(g) → HX(surface, split or whole), in eV", "methods_and_checks": ["r²SCAN+rVV10, on the lowest structures that a search on learned potentials and DFT's relaxations found. A mean or a change counts from the starting surface. RPBE, rev-vdW-DF2 and HSE06 are single points on the r²SCAN+rVV10 structures and lattice, and of those only rev-vdW-DF2 has dispersion. The cell keeps the untreated lattice, so a modified layer can be strained. Energies have no zero-point, thermal or spin–orbit terms, and none is a barrier. Against measurements, r²SCAN+rVV10 overbound atoms on metals by a mean 12% of their bonds (28% for halogens), where RPBE erred by 5%, and its shifts of levels were off by 38%. Both missed our marks. No binding energy was checked on a semiconductor."], "members": [{"member": "F", "note": "The added atoms lie on the surface, and break none of its back bonds. Still whole: 0 of the 4 HF.", "r²SCAN+rVV10": -3.17, "RPBE": -2.6, "rev-vdW-DF2": -2.86, "HSE06": -3.0}, {"member": "Cl", "note": "The added atoms lie on the surface, and break none of its back bonds. Still whole: 0 of the 4 HCl.", "r²SCAN+rVV10": -3.0, "RPBE": -2.38, "rev-vdW-DF2": -2.73, "HSE06": -2.82}, {"member": "Br", "note": "The added atoms lie on the surface, and break none of its back bonds. Still whole: 0 of the 4 HBr.", "r²SCAN+rVV10": -3.07, "RPBE": -2.44, "rev-vdW-DF2": -2.81, "HSE06": -2.88}], "agreement": {"margin": 0.03, "all methods": {"on_each_member's_sign": {"agree": 3, "disagree": 0}, "on_each_pair's_order": {"agree": 3, "disagree": 0}}, "RPBE against r²SCAN+rVV10": {"on_each_member's_sign": {"agree": 3, "disagree": 0}, "on_each_pair's_order": {"agree": 3, "disagree": 0}, "mean_difference": 0.607, "mean_absolute_difference_as_percent_of_the_mean_size": 19.7, "mean_absolute_difference_in_changes_between_members_as_percent_of_their_mean_size": 35.3}, "rev-vdW-DF2 against r²SCAN+rVV10": {"on_each_member's_sign": {"agree": 3, "disagree": 0}, "on_each_pair's_order": {"agree": 3, "disagree": 0}, "mean_difference": 0.28, "mean_absolute_difference_as_percent_of_the_mean_size": 9.1, "mean_absolute_difference_in_changes_between_members_as_percent_of_their_mean_size": 29.4}, "HSE06 against r²SCAN+rVV10": {"on_each_member's_sign": {"agree": 3, "disagree": 0}, "on_each_pair's_order": {"agree": 3, "disagree": 0}, "mean_difference": 0.18, "mean_absolute_difference_as_percent_of_the_mean_size": 5.8, "mean_absolute_difference_in_changes_between_members_as_percent_of_their_mean_size": 11.8}}}, {"quantity": "the rise of the vacuum level over the slab's inside, in eV", "methods_and_checks": ["r²SCAN+rVV10, on the lowest structures that a search on learned potentials and DFT's relaxations found. A mean or a change counts from the starting surface. RPBE, rev-vdW-DF2 and HSE06 are single points on the r²SCAN+rVV10 structures and lattice, and of those only rev-vdW-DF2 has dispersion. The cell keeps the untreated lattice, so a modified layer can be strained. Energies have no zero-point, thermal or spin–orbit terms, and none is a barrier. Against measurements, r²SCAN+rVV10 overbound atoms on metals by a mean 12% of their bonds (28% for halogens), where RPBE erred by 5%, and its shifts of levels were off by 38%. Both missed our marks. No binding energy was checked on a semiconductor."], "members": [{"member": "F", "r²SCAN+rVV10": 0.36, "RPBE": 0.41, "rev-vdW-DF2": 0.43, "HSE06": 0.44}, {"member": "Cl", "r²SCAN+rVV10": 0.28, "RPBE": 0.33, "rev-vdW-DF2": 0.34, "HSE06": 0.35}, {"member": "Br", "r²SCAN+rVV10": 0.24, "RPBE": 0.27, "rev-vdW-DF2": 0.28, "HSE06": 0.3}], "agreement": {"margin": 0.03, "all methods": {"on_each_member's_sign": {"agree": 3, "disagree": 0}, "on_each_pair's_order": {"agree": 3, "disagree": 0}}, "RPBE against r²SCAN+rVV10": {"on_each_member's_sign": {"agree": 3, "disagree": 0}, "on_each_pair's_order": {"agree": 3, "disagree": 0}, "mean_difference": 0.0433, "mean_absolute_difference_as_percent_of_the_mean_size": 14.8, "mean_absolute_difference_in_changes_between_members_as_percent_of_their_mean_size": 16.7}, "rev-vdW-DF2 against r²SCAN+rVV10": {"on_each_member's_sign": {"agree": 3, "disagree": 0}, "on_each_pair's_order": {"agree": 3, "disagree": 0}, "mean_difference": 0.0567, "mean_absolute_difference_as_percent_of_the_mean_size": 19.3, "mean_absolute_difference_in_changes_between_members_as_percent_of_their_mean_size": 25.0}, "HSE06 against r²SCAN+rVV10": {"on_each_member's_sign": {"agree": 3, "disagree": 0}, "on_each_pair's_order": {"agree": 3, "disagree": 0}, "mean_difference": 0.07, "mean_absolute_difference_as_percent_of_the_mean_size": 23.9, "mean_absolute_difference_in_changes_between_members_as_percent_of_their_mean_size": 16.7}}}, {"quantity": "the energy to take off SiX(g), in eV", "methods_and_checks": ["r²SCAN+rVV10. Each value is one local removal from the lowest structure that a search found, with ligands from within 5 Å. What stays behind was only relaxed, so a value is an upper bound, and can jump by several eV between members with the atom that was within reach and how well its hole heals. All the methods share those structures, so their agreement doesn't make such a jump a trend in etching. None has been checked against a measurement. RPBE, rev-vdW-DF2 and HSE06 are single points on the r²SCAN+rVV10 structures and lattice, and of those only rev-vdW-DF2 has dispersion. The cell keeps the untreated lattice, so a modified layer can be strained. Energies have no zero-point, thermal or spin–orbit terms, and none is a barrier."], "members": [{"member": "F", "note": "Bonds cut: 3 Si–Si. It had 1 of its 1 ligand already.", "r²SCAN+rVV10": 6.25, "RPBE": 5.31, "rev-vdW-DF2": 5.75, "HSE06": 6.16}, {"member": "Cl", "note": "Bonds cut: 3 Si–Si. It had 1 of its 1 ligand already.", "r²SCAN+rVV10": 6.27, "RPBE": 5.17, "rev-vdW-DF2": 5.83, "HSE06": 6.01}, {"member": "Br", "note": "Bonds cut: 3 Si–Si. It had 1 of its 1 ligand already.", "r²SCAN+rVV10": 6.36, "RPBE": 5.29, "rev-vdW-DF2": 5.92, "HSE06": 6.17}], "agreement": {"margin": 0.03, "all methods": {"on_each_member's_sign": {"agree": 3, "disagree": 0}, "on_each_pair's_order": {"agree": 1, "disagree": 1, "too_close_to_tell": 1}}, "RPBE against r²SCAN+rVV10": {"on_each_member's_sign": {"agree": 3, "disagree": 0}, "on_each_pair's_order": {"agree": 1, "disagree": 0, "too_close_to_tell": 2}, "mean_difference": -1.04, "mean_absolute_difference_as_percent_of_the_mean_size": 16.5, "mean_absolute_difference_in_changes_between_members_as_percent_of_their_mean_size": 145.5}, "rev-vdW-DF2 against r²SCAN+rVV10": {"on_each_member's_sign": {"agree": 3, "disagree": 0}, "on_each_pair's_order": {"agree": 2, "disagree": 0, "too_close_to_tell": 1}, "mean_difference": -0.46, "mean_absolute_difference_as_percent_of_the_mean_size": 7.3, "mean_absolute_difference_in_changes_between_members_as_percent_of_their_mean_size": 54.5}, "HSE06 against r²SCAN+rVV10": {"on_each_member's_sign": {"agree": 3, "disagree": 0}, "on_each_pair's_order": {"agree": 1, "disagree": 0, "too_close_to_tell": 2}, "mean_difference": -0.18, "mean_absolute_difference_as_percent_of_the_mean_size": 2.9, "mean_absolute_difference_in_changes_between_members_as_percent_of_their_mean_size": 154.5}}}, {"quantity": "the energy to take off SiX₂(g), in eV", "methods_and_checks": ["r²SCAN+rVV10. Each value is one local removal from the lowest structure that a search found, with ligands from within 5 Å. What stays behind was only relaxed, so a value is an upper bound, and can jump by several eV between members with the atom that was within reach and how well its hole heals. All the methods share those structures, so their agreement doesn't make such a jump a trend in etching. None has been checked against a measurement. RPBE, rev-vdW-DF2 and HSE06 are single points on the r²SCAN+rVV10 structures and lattice, and of those only rev-vdW-DF2 has dispersion. The cell keeps the untreated lattice, so a modified layer can be strained. Energies have no zero-point, thermal or spin–orbit terms, and none is a barrier."], "members": [{"member": "F", "note": "Bonds cut: 3 Si–Si, 1 Si–H and 2 Si–F. It had none of its 2 ligands, and took 2 from other atoms.", "r²SCAN+rVV10": 5.36, "RPBE": 4.29, "rev-vdW-DF2": 4.63, "HSE06": 5.12}, {"member": "Cl", "note": "Bonds cut: 3 Si–Si and 1 Si–Cl. It had 1 of its 2 ligands, and took 1 from other atoms.", "r²SCAN+rVV10": 5.72, "RPBE": 4.29, "rev-vdW-DF2": 4.99, "HSE06": 5.36}, {"member": "Br", "note": "Bonds cut: 3 Si–Si, 1 Si–H and 2 Si–Br. It had none of its 2 ligands, and took 2 from other atoms.", "r²SCAN+rVV10": 6.11, "RPBE": 4.72, "rev-vdW-DF2": 5.43, "HSE06": 5.7}], "agreement": {"margin": 0.03, "all methods": {"on_each_member's_sign": {"agree": 3, "disagree": 0}, "on_each_pair's_order": {"agree": 2, "disagree": 0, "too_close_to_tell": 1}}, "RPBE against r²SCAN+rVV10": {"on_each_member's_sign": {"agree": 3, "disagree": 0}, "on_each_pair's_order": {"agree": 2, "disagree": 0, "too_close_to_tell": 1}, "mean_difference": -1.3, "mean_absolute_difference_as_percent_of_the_mean_size": 22.6, "mean_absolute_difference_in_changes_between_members_as_percent_of_their_mean_size": 48.0}, "rev-vdW-DF2 against r²SCAN+rVV10": {"on_each_member's_sign": {"agree": 3, "disagree": 0}, "on_each_pair's_order": {"agree": 3, "disagree": 0}, "mean_difference": -0.713, "mean_absolute_difference_as_percent_of_the_mean_size": 12.4, "mean_absolute_difference_in_changes_between_members_as_percent_of_their_mean_size": 6.7}, "HSE06 against r²SCAN+rVV10": {"on_each_member's_sign": {"agree": 3, "disagree": 0}, "on_each_pair's_order": {"agree": 3, "disagree": 0}, "mean_difference": -0.337, "mean_absolute_difference_as_percent_of_the_mean_size": 5.9, "mean_absolute_difference_in_changes_between_members_as_percent_of_their_mean_size": 22.7}}}, {"quantity": "the energy to take off SiX₄(g), in eV", "methods_and_checks": ["r²SCAN+rVV10. Each value is one local removal from the lowest structure that a search found, with ligands from within 5 Å. What stays behind was only relaxed, so a value is an upper bound, and can jump by several eV between members with the atom that was within reach and how well its hole heals. All the methods share those structures, so their agreement doesn't make such a jump a trend in etching. None has been checked against a measurement. RPBE, rev-vdW-DF2 and HSE06 are single points on the r²SCAN+rVV10 structures and lattice, and of those only rev-vdW-DF2 has dispersion. The cell keeps the untreated lattice, so a modified layer can be strained. Energies have no zero-point, thermal or spin–orbit terms, and none is a barrier."], "members": [{"member": "F", "note": "Bonds cut: 3 Si–Si, 1 Si–H and 4 Si–F. It had none of its 4 ligands, and took 4 from other atoms. With the rest in its lowest known form it would be 4.50 eV in r²SCAN+rVV10.", "r²SCAN+rVV10": 5.01, "RPBE": 4.36, "rev-vdW-DF2": 4.79, "HSE06": 4.97}, {"member": "Br", "note": "Bonds cut: 3 Si–Si, 1 Si–H and 4 Si–Br. It had none of its 4 ligands, and took 4 from other atoms. With the rest in its lowest known form it would be 6.51 eV in r²SCAN+rVV10.", "r²SCAN+rVV10": 7.03, "RPBE": 5.71, "rev-vdW-DF2": 6.72, "HSE06": 6.64}], "agreement": {"margin": 0.03, "all methods": {"on_each_member's_sign": {"agree": 2, "disagree": 0}, "on_each_pair's_order": {"agree": 1, "disagree": 0}}, "RPBE against r²SCAN+rVV10": {"on_each_member's_sign": {"agree": 2, "disagree": 0}, "on_each_pair's_order": {"agree": 1, "disagree": 0}, "mean_difference": -0.985, "mean_absolute_difference_as_percent_of_the_mean_size": 16.4, "mean_absolute_difference_in_changes_between_members_as_percent_of_their_mean_size": 33.2}, "rev-vdW-DF2 against r²SCAN+rVV10": {"on_each_member's_sign": {"agree": 2, "disagree": 0}, "on_each_pair's_order": {"agree": 1, "disagree": 0}, "mean_difference": -0.265, "mean_absolute_difference_as_percent_of_the_mean_size": 4.4, "mean_absolute_difference_in_changes_between_members_as_percent_of_their_mean_size": 4.5}, "HSE06 against r²SCAN+rVV10": {"on_each_member's_sign": {"agree": 2, "disagree": 0}, "on_each_pair's_order": {"agree": 1, "disagree": 0}, "mean_difference": -0.215, "mean_absolute_difference_as_percent_of_the_mean_size": 3.6, "mean_absolute_difference_in_changes_between_members_as_percent_of_their_mean_size": 17.3}}}]}